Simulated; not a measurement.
{"formula": "MgCu3Al2", "space_group": "P4/mmm", "property": "electric field gradients and quadrupole couplings", "method": {"name": "r²SCAN", "program": "dft", "known_error": "In our tests on 74 crystals, 83 quadrupole couplings of various elements lay typically 10% from the measured ones, and within 25% four times in five, though small ones can be far off."}, "notes": ["The gradients are for atoms at rest. Vzz is the tensor's principal value of largest size. A coupling is the size of eQVzz/h, for the isotope's tabulated quadrupole moment Q (Stone, IAEA, INDC(NDS)-0833, 2021). A site's number counts its element's sites in the structure's order."], "caution": "Some of these results are doubtful; see the notes after them.", "structure": {"cell": {"a": 3.001, "c": 9.07}, "sites": [["Mg", "1a", 0, 0, 0], ["Cu", "1d", 0.5, 0.5, 0.5], ["Cu", "2h", 0.5, 0.5, 0.189], ["Al", "2g", 0, 0, 0.3379]], "relaxed_in": "r²SCAN", "starting_structure": "a calculated one from the Alexandria database"}, "values": {"sites": {"Mg": {"Vzz_1e21_V_per_m2": 0.2, "asymmetry": 0.0, "isotope": "25Mg", "quadrupole_coupling_size_MHz": 0.967, "highest_NQR_line_MHz": 0.29}, "Cu1": {"Vzz_1e21_V_per_m2": -1.61, "asymmetry": 0.0, "Vzz_axis": "along c (towards a neighbouring Cu)", "isotope": "63Cu", "quadrupole_coupling_size_MHz": 8.54, "highest_NQR_line_MHz": 4.27}, "Cu2": {"Vzz_1e21_V_per_m2": -0.16, "asymmetry": 0.0, "Vzz_axis": "along c", "isotope": "63Cu", "quadrupole_coupling_size_MHz": 0.868, "highest_NQR_line_MHz": 0.434}, "Al": {"Vzz_1e21_V_per_m2": -0.24, "asymmetry": 0.0, "isotope": "27Al", "quadrupole_coupling_size_MHz": 0.847, "highest_NQR_line_MHz": 0.254}}}, "ground_state": {"method": "r²SCAN", "program": "dft", "energy_above_hull_meV_per_atom": 65, "magnetic_order": "none"}, "notes_on_the_results": {"notes": ["At Cu2, a coarser mesh of k-points changes the gradient by 19%.", "By Löwdin's projections, Cu1's d orbitals hold 9.72 electrons, and dxy + dx²−y² − (dxz + dyz)/2 − dz² is −0.01, with z along the axis of Vzz; Cu2's d orbitals hold 9.77 electrons, and dxy + dx²−y² − (dxz + dyz)/2 − dz² is −0.02, with z along the axis of Vzz. These counts move charge from anions to cations, so they compare only between sites with like neighbours, and to about 0.03 electron. A positive imbalance makes Vzz more positive, but uneven p orbitals, which aren't counted, often outweigh it.", "At Mg and Al, a coarser mesh of k-points may change the gradient by up to a quarter, or by 0.04 × 10²¹ V/m² where it is small."]}, "run_times": {"this_property": ["r²SCAN single point with electric field gradients (6 atoms, 4,704 k-points): 11 s on 16 vCPUs (AMD EPYC).", "r²SCAN single point with electric field gradients (6 atoms, 2,250 k-points): 15 s on 4 vCPUs (Intel Xeon).", "r²SCAN single point (6 atoms, 1,152 k-points): 13 s on 4 vCPUs (AMD EPYC).", "Together these used 4.8 vCPU-minutes."]}}